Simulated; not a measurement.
{"property": "core-level binding energies and their shifts (XPS)", "surface": "Ru(0001), with a quarter layer of O in hcp hollows (2×2)", "species": "MeOH (methanol), adsorbed whole. Its O is bonded to 1 Ru of the surface. It donates 1 hydrogen bond.", "structure_from": "r²SCAN+rVV10 in our DFT code relaxed it, after a search with a learned potential. It's the lowest structure found in which the adsorbate stays whole, and its reactions, which may lead lower, weren't searched for. In that functional it lies at -1.16 eV from the clean slab and the free adsorbate.", "series": ["Core levels after adsorption of water and the alcohols, ROH, on Ru(0001), with a quarter layer of O in hcp hollows (2×2), changing the group R", "Core levels after adsorption of MeOH on metals with adsorbed O, changing the metal, with its usual cover of O", "Core levels after adsorption of MeOH on the metals, nitrides and oxides that meet in selective deposition, changing the surface", "Core levels after adsorption of MeOH on Ru(0001), changing how the surface is ended"], "slab": "The slab was cut from the bulk crystal, with 4 atomic layers. The lowest 2 are held at the bulk's places. Here its cell has 64 Ru, 5 O, C and 4 H in all, on 1.01 nm², which makes 0.99 of the added species per nm².", "definition": "A binding energy is the energy that takes one electron out of that atom's core shell, with the other electrons relaxed and the nuclei held, as in the main line of an X-ray photoelectron spectrum (XPS). It counts from the Fermi level. For a shift from a gas, the clean face's work function is added. A shift is this line less the other, so that a positive one is a higher binding energy. Its initial-state part is the change in the depth of the shell's Kohn–Sham level without a hole, and its final-state part is the rest, which is negative where the hole is better screened. Satellites, multiplets and vibrations are left out.", "method": "Plane-wave PAW DFT in VASP 6.6.1, in r²SCAN, RPBE and PBEsol, all on that one structure, with a cutoff of 450 eV, real-space projectors, Gaussian smearing of 0.15 eV, a shifted 3×3 mesh, and the Coulomb kernel cut off across the vacuum. The PAW files are Ru, O, C and H. Each energy is the difference of two self-consistent total energies, with and without the hole (ΔSCF). The hole is spherical and has no spin, and the rest of the core is frozen. The runs have no spin. The electron goes to the Fermi level. Our own classical correction, for a charge and its mirror image with the calculated dipole, takes out the repulsion of the hole's periodic images. Charges are Bader's, from critic2, and count the hole's own. They're only a rough guide to a shift, since a hole makes its atom's basin swell, and the border between two atoms of one element moves easily. So a species' gain of Bader electrons overstates what the hole draws from the slab, most of all where its atom is bonded to the surface. A bond here is a distance within about 0.4 Å of the sum of two covalent radii.", "scale": "The calculation gives only differences, so each functional is made to match one measured line of each element, which no shift depends on: O 1s at 539.9 eV in H2O gas (as given by Ozaki et al., 2016); C 1s at 290.84 eV in CH4 gas (as given by Wang and Chong, 2025); Ru 3d5/2 at 280 eV from the Fermi level in ruthenium (as given by the X-Ray Data Booklet).", "known_errors": "Our lab check was on faces of metals, clean and with atoms or small molecules. r²SCAN missed 19 measured shifts of the substrate's own top atoms by 0.07 eV on average, or 20% of their mean size (RPBE by 0.06 eV and PBEsol by 0.06 eV), and by 0.1 at most, and had the right sign in 15 of the 15 of 0.2 eV or more. It missed 34 binding energies by 0.20 eV on average, or 0.05% (RPBE by 0.26 eV and PBEsol by 0.27 eV), and by 0.7 at most. In a change of those from one species or surface to another it missed by 0.29 eV, or 23% of the changes' mean size. That met our own marks. On the molecules by which we chose the PAW files, r²SCAN's shifts differed on average from those of all-electron PySCF, whose whole core relaxes, by 0.03 eV for O (2%; 8 molecules; 0.05 eV in the final-state part alone), 0.05 eV for C (1%; 10 molecules; 0.03 eV in the final-state part alone) and 0.34 eV for Ru (5%; 3 molecules; 0.07 eV in the final-state part alone). In tests on Al, Cu or Ru, a line moved by 0.02 eV on average and 0.07 at most with the holes twice as far apart, at the same coverage (6 holes, in PBEsol); by 0.01 eV on average and 0.02 at most with a finer k-mesh (6 holes, in PBEsol); by 0.04 eV on average and 0.14 at most with a cutoff of 600 eV and exact projectors (6 holes, in r²SCAN). At the top of a tall species the holes' distance moved one by 0.11 eV. No thicker slab of a metal was tested. No shift of a surface species from a free molecule was checked against measurements, and such a one also has the error of the face's vacuum level. The lines are for this coverage, and include the field of the species in the other cells. In three PBEsol tests outside metals, a quarter of the coverage moved a line by 0.14 to 0.37 eV, or 14 to 27% of the species' change to the vacuum level. A line also depends on its structure: bonds 0.02 Å shorter moved one molecule's Hf 4f by 0.22 eV.", "substrate": {"about": "Its own lines are of a hole in a supercell of 96 atoms of the bulk crystal, at the slab's calculated lattice. The scales' crystals have lattices of their own, so even a pure metal's line can differ a little from the one that sets its scale.", "binding_energy_eV": {"Ru 3d5/2": {"r²SCAN": 279.99, "RPBE": 280.0, "PBEsol": 279.99}}, "clean_face's_work_function_eV": {"r²SCAN": 5.21, "RPBE": 5.02, "PBEsol": 5.3}, "work_function_with_the_species_in_r²SCAN_eV": 4.42}, "lines": [{"line": "O 1s", "atom": "O1", "which_is": "O in MeOH, bonded to H and C, and to Ru of the surface", "atoms_like_it_with_itself": 1, "bond_lengths_ang": {"H": [0.97], "C": [1.44], "surface Ru": [2.22]}, "hydrogen_bonds": ["donated to O, 2.17 Å from the H"], "height_over_the_clean_face's_outermost_heavy_atom_ang": 1.0, "binding_energy_eV": {"r²SCAN": 533.25, "RPBE": 533.23, "PBEsol": 533.22}, "shifts": [{"from": "free MeOH's O bonded to H and C", "eV": {"r²SCAN": -0.64, "RPBE": -0.83, "PBEsol": -0.65}, "initial-state_part_in_r²SCAN_eV": 2.53, "final-state_part_in_r²SCAN_eV": -3.17}], "in_r²SCAN": {"bader_charge_without_and_with_the_hole_e": [-1.19, -0.79], "species'_gain_of_bader_electrons_with_the_hole": 0.32, "correction_for_the_hole's_images_already_included_eV": -0.05}}, {"line": "C 1s", "atom": "C2", "which_is": "C in MeOH, bonded to 3 H and O", "atoms_like_it_with_itself": 1, "bond_lengths_ang": {"H": [1.09, 1.09, 1.09], "O": [1.44]}, "height_over_the_clean_face's_outermost_heavy_atom_ang": 2.0, "binding_energy_eV": {"r²SCAN": 286.34, "RPBE": 286.31, "PBEsol": 286.16}, "shifts": [{"from": "free MeOH's C bonded to 3 H and O", "eV": {"r²SCAN": -0.95, "RPBE": -1.11, "PBEsol": -1.02}, "initial-state_part_in_r²SCAN_eV": 1.41, "final-state_part_in_r²SCAN_eV": -2.36}], "in_r²SCAN": {"bader_charge_without_and_with_the_hole_e": [0.44, -0.65], "species'_gain_of_bader_electrons_with_the_hole": 0.34, "correction_for_the_hole's_images_already_included_eV": -0.12}}, {"line": "Ru 3d5/2", "atom": "Ru3", "which_is": "surface Ru bonded to 9 Ru, and to O of the species", "atoms_like_it_with_itself": 1, "bond_lengths_ang": {"Ru": "2.57 to 2.72", "species O": [2.22]}, "height_over_the_clean_face's_outermost_heavy_atom_ang": -1.2, "binding_energy_eV": {"r²SCAN": 279.7, "RPBE": 279.72, "PBEsol": 279.75}, "shifts": [{"from": "the substrate's own line", "eV": {"r²SCAN": -0.29, "RPBE": -0.28, "PBEsol": -0.24}, "initial-state_part_in_r²SCAN_eV": -0.26, "final-state_part_in_r²SCAN_eV": -0.03}], "in_r²SCAN": {"bader_charge_without_and_with_the_hole_e": [0.15, -0.15], "correction_for_the_hole's_images_already_included_eV": 0.0}}], "agreement_of_the_functionals": {"shifts_whose_sign_they_agree_on": 3, "shifts_whose_sign_they_disagree_on": 0, "their_mean_span": "0.13 eV, or 21% of the shifts' mean size"}, "clean_face's_top_atoms'_binding_energies_in_r²SCAN_eV": ["O bonded to 3 Ru, 0.0 Å deep: 530.12", "Ru bonded to O and 9 Ru, 1.1 Å deep: 280.10", "Ru bonded to 9 Ru, 1.2 Å deep: 279.49", "Ru bonded to 12 Ru, 3.2 Å deep: 280.20"], "structure": {"about": "In Å, with z along the outward normal. The atoms with lines are numbered, and the rest of the species and the slab's nearest atoms follow.", "cell_ang": [[10.788, 0.0, 0.0], [-5.394, 9.343, 0.0], [0.0, 0.0, 21.0]], "atoms": ["O1 0.00 0.00 0.00", "C2 0.71 -0.76 1.00", "Ru3 0.18 -0.26 -2.20", "H 1.78 -0.59 0.93", "H 0.32 -0.49 1.98", "H 0.50 -1.81 0.79", "H 0.13 0.95 0.16", "O 0.18 2.80 -0.98", "O 2.89 -1.83 -1.01", "Ru 1.55 0.51 -4.23", "Ru 0.18 -1.85 -4.23", "Ru -1.19 0.52 -4.24", "Ru -1.26 2.04 -2.16", "Ru 1.62 2.03 -2.15", "Ru -2.53 -0.18 -2.15", "Ru 2.89 -0.18 -2.15", "Ru -1.09 -2.66 -2.14", "Ru 1.46 -2.66 -2.15", "O -2.51 -1.83 -1.01"]}, "run_times": ["the ground state of a slab in VASP, in PBEsol and then RPBE and then r²SCAN (74 atoms): 2,034 s on 16 vCPUs (AMD EPYC).", "a core hole of a slab in VASP, in PBEsol and then RPBE and then r²SCAN, 3 runs (74 atoms): 1,145 to 1,866 s each on 16 vCPUs (AMD EPYC, Intel Xeon)."]}